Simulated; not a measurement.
{"formula": "Ni5Sb2", "space_group": "C2/m", "property": "optical response and colour of a metal", "method": {"name": "r²SCAN", "program": "dft", "known_error": "In our tests on 21 metals, its reflectance near 633 nm missed the measured one by 4 percentage points in the median, but by 19 to 28 in copper, TiN and AuAl₂, and in an earlier test by 38 in VN."}, "notes": ["The spectrum is that of independent particles, without local fields or spin–orbit coupling. The free electrons' damping isn't calculated, but taken as 0.1 eV. The transitions between bands are smeared by 0.1 eV, and their lifetimes, which would smooth peaks and dips, are left out.", "A reflectance is a flat surface's at normal incidence, and the colour is that of its mirror reflection in daylight. They and ε are means over polarisations. The film is free-standing and has that mean ε, and the sunlight is AM1.5G. The sphere is far smaller than the wavelength, and a value for a range is a mean over photon energy.", "The lowest plasmon is taken as the first energy at which ε₁ rises through zero with an ε₂ under 2, or under 5 if that zero is sharp. The strongest peak of energy loss can lie far higher. Over 8 eV ε₁ often grazes zero, so the plasmon can be many eV wide, and another zero could have counted. Its energy hasn't been tested against measurement.", "The remaining notes are on the crystal's structure and ground state.", "A measured crystal that otherwise matches it is reported with a distortion to a lower symmetry, which the calculated one lacks."], "caution": "The crystal's structure or ground state is in some doubt; see the notes after the results.", "values": {"unscreened_plasma_energy_of_free_electrons_eV": 4.28, "least_unscreened_plasma_energy_over_polarisations_eV": 3.83, "polarisation_of_plasmon_and_onset": "in the direction in which the crystal conducts best", "lowest_plasmon_eV": 17.03, "interband_onset_eV": null, "reflectance_percent": {"450 nm": 39, "550 nm": 45, "633 nm": 53, "650 nm": 55}, "permittivity_at_633_nm": {"ε1": -3.8, "ε2": 12}, "interband_ε2": {"0.5 eV": 58, "0.75 eV": 36, "1 eV": 26, "1.25 eV": 21, "1.5 eV": 18, "2 eV": 12, "3 eV": 9.7, "5 eV": 9.2}, "plasmonic_quality_−ε1/ε2_at_633_nm": 0.3, "colour_CIELAB": {"L*": 74, "a*": 4, "b*": 8, "C*": 9}, "sunlight_absorbed_by_an_opaque_piece_percent": 42, "daylight_through_a_10_nm_film_percent": 38, "width_of_hyperbolic_range_eV": 0.0, "absorption_of_a_small_sphere_in_water_um2_per_um3": {"400 to 700 nm": 21, "700 to 1350 nm": 6.5}, "mean_interband_ε2_from_800_to_2500_nm": 29}, "structure": {"cell": {"a": 12.844, "b": 5.397, "c": 6.078, "beta": 117.94}, "sites": [["Ni", "4g", 0, 0.249, 0], ["Ni", "4i", 0.1036, 0, 0.4039], ["Ni", "4i", 0.3735, 0, 0.1519], ["Ni", "8j", 0.23, 0.2492, 0.2566], ["Sb", "4i", 0.1261, 0, 0.8487], ["Sb", "4i", 0.3955, 0, 0.599]], "relaxed_in": "r²SCAN", "starting_structure": "a measured one from the Crystallography Open Database"}, "ground_state": {"method": "r²SCAN", "program": "dft", "energy_above_hull_meV_per_atom": 21, "magnetic_order": "none"}, "notes_on_the_results": {"notes": ["The DFT code found the electrons' ground state again for the spectrum, with its own PAW datasets, at the structure that an earlier build had relaxed. The spectrum's ε₁ includes, at each photon energy, the part from the empty bands above those that are summed, and from the atoms' cores where their datasets allow that.", "The free electrons' plasma energy is 4.28 eV (4.6 nearly perpendicular to the ab plane, 4.4 along b and 3.8 at 9° from a). The plasmon is given for light polarised in the direction in which the crystal conducts best. That polarisation's ε₁ first rises through zero at 2.42 eV, but with an ε₂ of 9.4 that is too damped to count as a plasmon. The lowest zero that is sharp, or has little loss, is the plasmon at 17.03 eV.", "For light polarised in the direction in which the crystal conducts best, the ε₂ of the transitions between bands is already over 1 at 0.3 eV, the lowest energy that is looked at, so no onset is given. A clear window, in which it stays under 1 just above the plasmon, is looked for only where the plasmon lies under 5 eV.", "At 633 nm, depending on the polarisation, the reflectance runs from 51 to 57%, a contrast of 6 points.", "The absorption of a small sphere of it in water has no strong, clear peak between 0.5 and 5 eV, but rises to 44 μm² per μm³ by 5 eV. The sphere's plasmon needs ε₁ near −3.5 and a small ε₂.", "From 6.46 eV to 7.24 eV, ε₁ is negative for one polarisation and positive for another, and that is the widest of several such stretches. But to count as hyperbolic it has to be larger in size than ε₂ in both, and no such range is 0.05 eV wide. Within that stretch it comes nearest at 6.64 eV, where ε is −0.44 + 7.0i at 8° from a and 0.45 + 6.8i nearly perpendicular to the ab plane.", "The remaining notes are on the crystal's structure and ground state.", "The crystal's relaxation began in space group C2 with 14 atoms in the primitive cell, and ended within 0.03 Å of the higher symmetry of space group C2/m.", "Learned potentials relaxed some other structures of this formula and put them higher, and DFT didn't calculate them, so one may still be lower."]}, "run_times": {"this_property": ["r²SCAN single point with independent-particle optics (14 atoms, 320 k-points, 112 empty bands, k·p interpolation between 80 of the k-points): 2.1 min on 16 vCPUs (Intel Xeon)."]}}